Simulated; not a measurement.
{"material": "amorphous Ca₀.₇Si₀.₃O₁.₃ on InP", "family": "amorphous insulators on silicon, germanium and other cubic channels", "design": {"channel": "InP", "host": "Ca", "guest": "Si", "share": 0.3, "nitrogen": 0}, "what": "one periodic stack of amorphous Ca₀.₇Si₀.₃O₁.₃ and InP(001), with two interfaces", "formula": "Ca47In48O99P40Si20", "method": "A stack is periodic, with two abrupt interfaces on InP(001), and has no native oxide, interlayer, hydrogen or fixed charge. Both of the channel's faces end in In. The insulator has just enough extra anions to take the electrons of the faces' cut bonds. The insulator was melted and quenched between the faces by the learned potential PET-MAD, with every mass set to 25 u, under restraints that keep the channel whole, its back bonds free of anions, the anions apart and the film unpolarised. Then r²SCAN relaxed it for up to about eight steps at one k-point, with the channel's inner planes held, and lined up the two sides by the potentials at their atoms. The insulator's edges are medians over 6 cells of the glass alone, which PET-MAD quenched and r²SCAN relaxed. They are from PBE0 with 1/ε∞ of exact exchange, in one snapshot of PET-MAD's zero-point and 300 K vibrations. The channel's edges are HSE06's at r²SCAN's lattice, with the valence edge raised as spin–orbit coupling raises r²SCAN's. The code is our DFT code, but for the channel's lattice and spin–orbit shift and the glass's ε∞, which are VASP's.", "check_against_measurements": {"summary": "This method failed its check, against internal photoemission from one group on 12 channels and photoemission from seven groups on silicon. Between channels, a change in the insulator's conduction edge over the channel's valence edge was 0.68 eV off (root mean square), where 0.5 was allowed and predicting no change gives 0.70. A change of insulator was 0.69 eV off for electrons, against 0.64, and 0.87 for holes, against 0.92. Without silica, both were about twice as far off as predicting no change. Against internal photoemission, the conduction edges of insulators other than silica lay 0.5 eV too low on silicon, on average, and 0.5 eV too high on germanium. Barriers for holes were 0.7 eV too high on average, and Al₂O₃'s and HfO₂'s on silicon 0.9 to 2.3 eV too high. Nine of the alloy channels weren't compared, SiGe among them. The channel's gap, which the barrier for electrons subtracts, is unchecked, as are the density, the permittivity and the bonds.", "properties": {}}, "caveats": ["The potential feels no long-range field, and it sets where the ions near the interface end up, and so the interface's dipole. Melting eight pairs again in r²SCAN moved their mean barriers by up to 0.7 eV, and the standard errors leave that out.", "A stack has a gap if r²SCAN gives it over 0.3 eV at its one k-point. The others are averaged in, and the mean is unsound if they are the majority.", "By our own rule, a cell is partly crystallised if its cations' strongest Bragg peak is over half a perfect crystal's. Glassy ones have 0.15 to 0.4 of it, and some lie between.", "The hybrid's gaps of these glasses can miss those of real films by about 2 eV either way. Silica's is 9.9 eV against a measured 8.9 (Afanas'ev and Stesmans, 2000)."], "this_stack": {"electron_barrier_ev": 2.986, "hole_barrier_ev": 2.019, "r2scan_gap_at_one_k_point_ev": 1.564}, "mean_of_all_stacks": {"electron_barrier_ev": 2.895, "hole_barrier_ev": 2.113, "percent_with_a_gap": 90.0}, "partly_crystallised": false, "strongest_bragg_peak_of_the_cations": 0.157, "mean_atom_of_the_channel_faces": {"bonds_to_insulator_anions": 2.062, "bonds_to_insulator_cations": 0.125, "bonds_along_the_face": 0.0, "share_with_under_four_bonds": 0.0}, "largest_force_left_ev_angstrom": 0.123, "quench_ps": 13.8, "structure_from_learned_potential": {"lattice_angstrom": [[11.81, 0.0, 0.0], [0.0, 11.81, 0.0], [0.0, 0.0, 36.009]], "sites_fractional": [["In", 0.997, 0.976, 0.4084], ["In", 0.2946, 0.2835, 0.4013], ["In", 0.9895, 0.4996, 0.421], ["In", 0.2767, 0.757, 0.4025], ["In", 0.5037, 0.9844, 0.4105], ["In", 0.7775, 0.2673, 0.4145], ["In", 0.5141, 0.5225, 0.4038], ["In", 0.7254, 0.733, 0.4223], ["P", 0.1279, 0.3868, 0.3727], ["P", 0.3905, 0.1243, 0.3675], ["P", 0.1297, 0.8684, 0.367], ["P", 0.3835, 0.6272, 0.3609], ["P", 0.6389, 0.3768, 0.3708], ["P", 0.8826, 0.1246, 0.3718], ["P", 0.6385, 0.8717, 0.3719], ["P", 0.8706, 0.625, 0.3773], ["In", 0.0045, 0.2534, 0.3298], ["In", 0.2527, 0.0038, 0.3277], ["In", 0.9947, 0.7442, 0.3297], ["In", 0.249, 0.5004, 0.3265], ["In", 0.5107, 0.2573, 0.3276], ["In", 0.7547, 0.0039, 0.3294], ["In", 0.5109, 0.7605, 0.3267], ["In", 0.7562, 0.5045, 0.3293], ["P", 0.125, 0.125, 0.287], ["P", 0.375, 0.375, 0.287], ["P", 0.125, 0.625, 0.287], ["P", 0.375, 0.875, 0.287], ["P", 0.625, 0.125, 0.287], ["P", 0.875, 0.375, 0.287], ["P", 0.625, 0.625, 0.287], ["P", 0.875, 0.875, 0.287], ["In", 0.0, 0.0, 0.246], ["In", 0.25, 0.25, 0.246], ["In", 0.0, 0.5, 0.246], ["In", 0.25, 0.75, 0.246], ["In", 0.5, 0.0, 0.246], ["In", 0.75, 0.25, 0.246], ["In", 0.5, 0.5, 0.246], ["In", 0.75, 0.75, 0.246], ["P", 0.125, 0.375, 0.205], ["P", 0.375, 0.125, 0.205], ["P", 0.125, 0.875, 0.205], ["P", 0.375, 0.625, 0.205], ["P", 0.625, 0.375, 0.205], ["P", 0.875, 0.125, 0.205], ["P", 0.625, 0.875, 0.205], ["P", 0.875, 0.625, 0.205], ["In", 0.0, 0.25, 0.164], ["In", 0.25, 0.0, 0.164], ["In", 0.0, 0.75, 0.164], ["In", 0.25, 0.5, 0.164], ["In", 0.5, 0.25, 0.164], ["In", 0.75, 0.0, 0.164], ["In", 0.5, 0.75, 0.164], ["In", 0.75, 0.5, 0.164], ["P", 0.125, 0.125, 0.123], ["P", 0.375, 0.375, 0.123], ["P", 0.125, 0.625, 0.123], ["P", 0.375, 0.875, 0.123], ["P", 0.625, 0.125, 0.123], ["P", 0.875, 0.375, 0.123], ["P", 0.625, 0.625, 0.123], ["P", 0.875, 0.875, 0.123], ["In", 0.9989, 0.0043, 0.0809], ["In", 0.2507, 0.2489, 0.0822], ["In", 0.9949, 0.5069, 0.0819], ["In", 0.2482, 0.7539, 0.0817], ["In", 0.5027, 0.0015, 0.0809], ["In", 0.7518, 0.2489, 0.0797], ["In", 0.5009, 0.5011, 0.0835], ["In", 0.7517, 0.7524, 0.0801], ["P", 0.1148, 0.3727, 0.0432], ["P", 0.3859, 0.1362, 0.0417], ["P", 0.1318, 0.8867, 0.0398], ["P", 0.3837, 0.6336, 0.0429], ["P", 0.6315, 0.3873, 0.0415], ["P", 0.8806, 0.1263, 0.0344], ["P", 0.631, 0.8821, 0.0371], ["P", 0.8915, 0.6433, 0.0378], ["In", 0.0326, 0.2322, 0.9954], ["In", 0.2618, 0.0107, 0.9999], ["In", 0.9953, 0.7958, 0.9941], ["In", 0.25, 0.4991, 0.011], ["In", 0.4811, 0.2933, 0.0022], ["In", 0.77, 0.9862, 0.9921], ["In", 0.5263, 0.7337, 0.9991], ["In", 0.7546, 0.52, 0.0018], ["O", 0.111, 0.727, 0.6575], ["Si", 0.8856, 0.3958, 0.6616], ["O", 0.325, 0.5186, 0.5884], ["O", 0.0038, 0.0844, 0.7308], ["O", 0.3556, 0.3976, 0.9798], ["Ca", 0.882, 0.5098, 0.9083], ["O", 0.1358, 0.0715, 0.8217], ["O", 0.6507, 0.9036, 0.6976], ["O", 0.8071, 0.4302, 0.9577], ["O", 0.2527, 0.6845, 0.9005], ["Si", 0.0202, 0.5222, 0.7894], ["O", 0.0798, 0.8906, 0.7561], ["O", 0.551, 0.9171, 0.6169], ["Si", 0.2926, 0.9183, 0.5425], ["Ca", 0.1639, 0.5223, 0.8659], ["O", 0.3072, 0.3995, 0.8306], ["O", 0.5743, 0.65, 0.4376], ["O", 0.1658, 0.2511, 0.5755], ["O", 0.3197, 0.2195, 0.8773], ["Ca", 0.8643, 0.3409, 0.8347], ["O", 0.6063, 0.2054, 0.7858], ["Ca", 0.7236, 0.8622, 0.6412], ["O", 0.8289, 0.7283, 0.6127], ["O", 0.7032, 0.0708, 0.9477], ["Ca", 0.3417, 0.0693, 0.8395], ["Ca", 0.2795, 0.2382, 0.5212], ["O", 0.5517, 0.5565, 0.8874], ["O", 0.3794, 0.5974, 0.5209], ["O", 0.2331, 0.4286, 0.5253], ["Ca", 0.7789, 0.54, 0.7629], ["Ca", 0.783, 0.0387, 0.6986], ["Ca", 0.1068, 0.1851, 0.6843], ["O", 0.8207, 0.3195, 0.6311], ["Ca", 0.4261, 0.7393, 0.4801], ["Si", 0.4996, 0.8297, 0.5861], ["O", 0.339, 0.1847, 0.7892], ["Si", 0.5975, 0.4498, 0.863], ["O", 0.7583, 0.6986, 0.8038], ["O", 0.8813, 0.8658, 0.433], ["Si", 0.5657, 0.9421, 0.8558], ["O", 0.089, 0.035, 0.4526], ["Ca", 0.4717, 0.9045, 0.6805], ["O", 0.5092, 0.7699, 0.7768], ["Si", 0.0464, 0.2301, 0.5533], ["Si", 0.4357, 0.8829, 0.7832], ["Ca", 0.5822, 0.1103, 0.6185], ["Ca", 0.1335, 0.721, 0.4938], ["O", 0.0463, 0.0628, 0.6449], ["Ca", 0.7038, 0.8036, 0.7461], ["O", 0.1061, 0.7888, 0.9477], ["O", 0.5169, 0.9629, 0.8124], ["Si", 0.8588, 0.6755, 0.8339], ["Ca", 0.462, 0.1377, 0.742], ["O", 0.5857, 0.4108, 0.5573], ["Ca", 0.8217, 0.0468, 0.8996], ["O", 0.2664, 0.2281, 0.4556], ["O", 0.4213, 0.7365, 0.6067], ["O", 0.9722, 0.5686, 0.7504], ["O", 0.0603, 0.3074, 0.9427], ["O", 0.7818, 0.351, 0.7784], ["O", 0.5245, 0.2504, 0.9497], ["O", 0.1715, 0.1432, 0.9787], ["O", 0.0326, 0.3829, 0.7896], ["Ca", 0.8978, 0.1422, 0.6179], ["O", 0.0792, 0.1861, 0.8788], ["O", 0.001, 0.3362, 0.6766], ["O", 0.7531, 0.0479, 0.6377], ["Si", 0.0025, 0.2766, 0.9031], ["O", 0.0018, 0.1056, 0.5666], ["Si", 0.8156, 0.5922, 0.6116], ["Ca", 0.3966, 0.5535, 0.9336], ["Si", 0.3288, 0.1018, 0.6725], ["O", 0.7518, 0.1913, 0.7323], ["O", 0.8139, 0.4172, 0.6996], ["Ca", 0.7683, 0.3707, 0.5733], ["Ca", 0.6637, 0.0952, 0.501], ["O", 0.004, 0.3909, 0.8773], ["O", 0.2903, 0.9743, 0.6601], ["O", 0.498, 0.3487, 0.8649], ["O", 0.988, 0.9801, 0.8746], ["Ca", 0.2176, 0.0277, 0.7627], ["O", 0.8253, 0.9846, 0.4962], ["Ca", 0.7567, 0.074, 0.8011], ["Ca", 0.3683, 0.8428, 0.9123], ["O", 0.8442, 0.9524, 0.7633], ["O", 0.2687, 0.1927, 0.6451], ["O", 0.4669, 0.1048, 0.6752], ["Ca", 0.643, 0.6993, 0.9156], ["Ca", 0.7817, 0.7347, 0.5465], ["Ca", 0.4993, 0.2531, 0.4569], ["O", 0.6009, 0.7613, 0.5637], ["Si", 0.1541, 0.6678, 0.9322], ["Si", 0.3585, 0.3478, 0.8691], ["O", 0.4569, 0.2492, 0.5896], ["O", 0.4708, 0.7307, 0.9454], ["O", 0.6595, 0.6421, 0.9761], ["Ca", 0.2917, 0.0182, 0.4649], ["O", 0.6542, 0.1978, 0.5593], ["Ca", 0.1282, 0.7827, 0.8038], ["Ca", 0.9604, 0.6691, 0.6906], ["O", 0.0662, 0.5348, 0.4709], ["Ca", 0.7088, 0.2887, 0.9338], ["O", 0.2081, 0.8834, 0.5758], ["O", 0.967, 0.8189, 0.5028], ["Ca", 0.179, 0.2685, 0.8134], ["Ca", 0.5186, 0.579, 0.5784], ["Ca", 0.3019, 0.3364, 0.6078], ["Ca", 0.1057, 0.9027, 0.6729], ["Ca", 0.5139, 0.0703, 0.9385], ["Si", 0.8586, 0.8633, 0.4782], ["Ca", 0.179, 0.0653, 0.6017], ["O", 0.9545, 0.3292, 0.5588], ["O", 0.2615, 0.0484, 0.5304], ["O", 0.0777, 0.2157, 0.5097], ["O", 0.9079, 0.5447, 0.8204], ["O", 0.0452, 0.6151, 0.9102], ["O", 0.6844, 0.226, 0.4587], ["Ca", 0.069, 0.2266, 0.451], ["Si", 0.0275, 0.0869, 0.8496], ["Ca", 0.9688, 0.8028, 0.8978], ["O", 0.8772, 0.8786, 0.9602], ["Ca", 0.2669, 0.4878, 0.466], ["O", 0.5871, 0.3673, 0.7373], ["Ca", 0.9219, 0.2983, 0.7378], ["O", 0.4749, 0.253, 0.5163], ["Si", 0.9645, 0.9511, 0.7405], ["O", 0.3025, 0.4253, 0.9012], ["O", 0.4169, 0.9533, 0.7449], ["O", 0.2098, 0.5901, 0.964], ["Ca", 0.2242, 0.7131, 0.6082], ["O", 0.1266, 0.5885, 0.8072], ["O", 0.7179, 0.3993, 0.8771], ["O", 0.7324, 0.6461, 0.715], ["O", 0.5672, 0.8101, 0.8681], ["O", 0.7569, 0.7678, 0.4805], ["O", 0.847, 0.5568, 0.568], ["O", 0.3759, 0.8767, 0.4288], ["O", 0.2756, 0.8498, 0.5035], ["O", 0.3111, 0.8817, 0.8039], ["O", 0.9218, 0.3444, 0.4345], ["Si", 0.68, 0.2831, 0.7564], ["O", 0.2681, 0.6671, 0.4507], ["Ca", 0.0298, 0.0104, 0.5137], ["O", 0.9164, 0.1458, 0.8296], ["O", 0.165, 0.6234, 0.5492], ["O", 0.6877, 0.0041, 0.8572], ["Ca", 0.4716, 0.3476, 0.7959], ["O", 0.5967, 0.4847, 0.8191], ["O", 0.4987, 0.0593, 0.4613], ["Ca", 0.6582, 0.5069, 0.6846], ["O", 0.9021, 0.5282, 0.6427], ["O", 0.93, 0.8813, 0.7021], ["Ca", 0.0288, 0.4865, 0.5332], ["Si", 0.2795, 0.5428, 0.5464], ["O", 0.9657, 0.7599, 0.8351], ["O", 0.4026, 0.4046, 0.428], ["O", 0.687, 0.5492, 0.6213], ["Si", 0.5408, 0.2812, 0.5549], ["Ca", 0.5761, 0.6735, 0.8251], ["O", 0.8108, 0.6697, 0.8772], ["O", 0.2756, 0.1325, 0.7135], ["O", 0.364, 0.9705, 0.9572], ["O", 0.8753, 0.2276, 0.9069], ["O", 0.4273, 0.9038, 0.5545], ["Ca", 0.2588, 0.2663, 0.9388], ["O", 0.4672, 0.9974, 0.8821]]}, "structure_after_r2scan": {"lattice_angstrom": [[11.81, 0.0, 0.0], [0.0, 11.81, 0.0], [0.0, 0.0, 36.009]], "sites_fractional": [["In", 0.9825, 0.958, 0.4086], ["In", 0.2791, 0.2721, 0.4021], ["In", 0.9756, 0.4867, 0.4199], ["In", 0.2653, 0.7433, 0.4034], ["In", 0.4889, 0.9705, 0.4117], ["In", 0.762, 0.2578, 0.4154], ["In", 0.4993, 0.5082, 0.4045], ["In", 0.7089, 0.7197, 0.4215], ["P", 0.119, 0.3817, 0.3721], ["P", 0.3831, 0.1176, 0.3684], ["P", 0.1232, 0.8606, 0.3672], ["P", 0.3775, 0.6203, 0.361], ["P", 0.6312, 0.371, 0.3708], ["P", 0.8752, 0.1171, 0.3731], ["P", 0.6292, 0.8653, 0.3725], ["P", 0.8609, 0.6185, 0.3771], ["In", 0.9976, 0.2466, 0.3303], ["In", 0.247, 0.998, 0.3281], ["In", 0.9886, 0.738, 0.3296], ["In", 0.2431, 0.4944, 0.3266], ["In", 0.5038, 0.2507, 0.3281], ["In", 0.7491, 0.9981, 0.3301], ["In", 0.5047, 0.7546, 0.327], ["In", 0.7504, 0.4986, 0.3293], ["P", 0.125, 0.125, 0.287], ["P", 0.375, 0.375, 0.287], ["P", 0.125, 0.625, 0.287], ["P", 0.375, 0.875, 0.287], ["P", 0.625, 0.125, 0.287], ["P", 0.875, 0.375, 0.287], ["P", 0.625, 0.625, 0.287], ["P", 0.875, 0.875, 0.287], ["In", 0.0, 0.0, 0.246], ["In", 0.25, 0.25, 0.246], ["In", 0.0, 0.5, 0.246], ["In", 0.25, 0.75, 0.246], ["In", 0.5, 0.0, 0.246], ["In", 0.75, 0.25, 0.246], ["In", 0.5, 0.5, 0.246], ["In", 0.75, 0.75, 0.246], ["P", 0.125, 0.375, 0.205], ["P", 0.375, 0.125, 0.205], ["P", 0.125, 0.875, 0.205], ["P", 0.375, 0.625, 0.205], ["P", 0.625, 0.375, 0.205], ["P", 0.875, 0.125, 0.205], ["P", 0.625, 0.875, 0.205], ["P", 0.875, 0.625, 0.205], ["In", 0.0, 0.25, 0.164], ["In", 0.25, 0.0, 0.164], ["In", 0.0, 0.75, 0.164], ["In", 0.25, 0.5, 0.164], ["In", 0.5, 0.25, 0.164], ["In", 0.75, 0.0, 0.164], ["In", 0.5, 0.75, 0.164], ["In", 0.75, 0.5, 0.164], ["P", 0.125, 0.125, 0.123], ["P", 0.375, 0.375, 0.123], ["P", 0.125, 0.625, 0.123], ["P", 0.375, 0.875, 0.123], ["P", 0.625, 0.125, 0.123], ["P", 0.875, 0.375, 0.123], ["P", 0.625, 0.625, 0.123], ["P", 0.875, 0.875, 0.123], ["In", 0.9967, 0.0045, 0.0807], ["In", 0.2479, 0.251, 0.0829], ["In", 0.9935, 0.5072, 0.0818], ["In", 0.2474, 0.7531, 0.0823], ["In", 0.5039, 0.9998, 0.0812], ["In", 0.7506, 0.2483, 0.0795], ["In", 0.5, 0.5008, 0.0832], ["In", 0.7506, 0.752, 0.0795], ["P", 0.1084, 0.3674, 0.0435], ["P", 0.3854, 0.138, 0.0439], ["P", 0.1281, 0.8828, 0.0402], ["P", 0.3775, 0.6301, 0.0429], ["P", 0.6269, 0.3838, 0.0407], ["P", 0.873, 0.1207, 0.0335], ["P", 0.6246, 0.8765, 0.0363], ["P", 0.8884, 0.6404, 0.0367], ["In", 0.0262, 0.2255, 0.9959], ["In", 0.2603, 0.0124, 0.0043], ["In", 0.9925, 0.7933, 0.9941], ["In", 0.2437, 0.4941, 0.0118], ["In", 0.4739, 0.2893, 0.0015], ["In", 0.7615, 0.9785, 0.9905], ["In", 0.515, 0.7291, 0.9979], ["In", 0.7466, 0.5198, 0.0012], ["O", 0.0592, 0.6933, 0.6597], ["Si", 0.8634, 0.3675, 0.6555], ["O", 0.2878, 0.4763, 0.5878], ["O", 0.9706, 0.09, 0.7324], ["O", 0.3493, 0.3956, 0.9794], ["Ca", 0.8639, 0.4974, 0.9072], ["O", 0.095, 0.0557, 0.8203], ["O", 0.6126, 0.873, 0.7021], ["O", 0.7912, 0.4235, 0.9574], ["O", 0.2348, 0.6633, 0.9003], ["Si", 0.9867, 0.4976, 0.7914], ["O", 0.0324, 0.8833, 0.7518], ["O", 0.5185, 0.8587, 0.6218], ["Si", 0.2617, 0.8945, 0.5445], ["Ca", 0.1459, 0.5102, 0.8652], ["O", 0.282, 0.3813, 0.8297], ["O", 0.5615, 0.6334, 0.439], ["O", 0.1264, 0.2234, 0.5762], ["O", 0.2993, 0.2033, 0.8773], ["Ca", 0.8421, 0.3227, 0.8361], ["O", 0.563, 0.1949, 0.7753], ["Ca", 0.695, 0.8247, 0.6463], ["O", 0.7872, 0.7019, 0.6076], ["O", 0.6877, 0.0587, 0.9462], ["Ca", 0.3007, 0.0466, 0.8402], ["Ca", 0.2447, 0.2148, 0.522], ["O", 0.5305, 0.5416, 0.8854], ["O", 0.3377, 0.5642, 0.5207], ["O", 0.1885, 0.4006, 0.5241], ["Ca", 0.7344, 0.5155, 0.7666], ["Ca", 0.7178, 0.0284, 0.6963], ["Ca", 0.0714, 0.1582, 0.6808], ["O", 0.7954, 0.2808, 0.6294], ["Ca", 0.407, 0.7105, 0.4817], ["Si", 0.4551, 0.792, 0.5881], ["O", 0.3012, 0.1606, 0.7893], ["Si", 0.577, 0.4338, 0.8616], ["O", 0.732, 0.6834, 0.8031], ["O", 0.8595, 0.8523, 0.4318], ["Si", 0.5284, 0.9273, 0.855], ["O", 0.0761, 0.0144, 0.4527], ["Ca", 0.4342, 0.8645, 0.6848], ["O", 0.4341, 0.7296, 0.784], ["Si", 0.0093, 0.206, 0.5525], ["Si", 0.3825, 0.854, 0.7858], ["Ca", 0.5307, 0.0572, 0.6138], ["Ca", 0.1172, 0.6981, 0.4951], ["O", 0.0043, 0.0286, 0.6448], ["Ca", 0.7226, 0.7913, 0.7433], ["O", 0.1004, 0.7811, 0.9462], ["O", 0.4711, 0.9369, 0.8123], ["Si", 0.8309, 0.6598, 0.834], ["Ca", 0.4173, 0.102, 0.7431], ["O", 0.549, 0.3766, 0.5615], ["Ca", 0.7899, 0.044, 0.8943], ["O", 0.2431, 0.2142, 0.4555], ["O", 0.3704, 0.698, 0.6048], ["O", 0.9355, 0.5306, 0.7514], ["O", 0.0517, 0.2915, 0.9419], ["O", 0.7545, 0.3154, 0.7796], ["O", 0.5061, 0.239, 0.9487], ["O", 0.1677, 0.1389, 0.9808], ["O", 0.0003, 0.3593, 0.7932], ["Ca", 0.853, 0.0981, 0.6161], ["O", 0.0545, 0.1716, 0.877], ["O", 0.9834, 0.3198, 0.6712], ["O", 0.7027, 0.0111, 0.6357], ["Si", 0.9871, 0.2649, 0.9033], ["O", 0.9628, 0.0814, 0.5655], ["Si", 0.7763, 0.5655, 0.607], ["Ca", 0.3767, 0.5439, 0.9322], ["Si", 0.29, 0.0589, 0.6726], ["O", 0.7154, 0.1964, 0.722], ["O", 0.8018, 0.4062, 0.6941], ["Ca", 0.7336, 0.3382, 0.5724], ["Ca", 0.65, 0.0765, 0.4991], ["O", 0.9888, 0.3789, 0.8774], ["O", 0.2474, 0.93, 0.6646], ["O", 0.4761, 0.3338, 0.8616], ["O", 0.9598, 0.9657, 0.8768], ["Ca", 0.1744, 0.0132, 0.7627], ["O", 0.8087, 0.9659, 0.4957], ["Ca", 0.7148, 0.0787, 0.8019], ["Ca", 0.3253, 0.8345, 0.9202], ["O", 0.8092, 0.9613, 0.7666], ["O", 0.2337, 0.1447, 0.6426], ["O", 0.4287, 0.0609, 0.6751], ["Ca", 0.6206, 0.6875, 0.9143], ["Ca", 0.7284, 0.708, 0.544], ["Ca", 0.4784, 0.2381, 0.4584], ["O", 0.5437, 0.7275, 0.5593], ["Si", 0.1358, 0.6535, 0.9321], ["Si", 0.3371, 0.331, 0.8679], ["O", 0.4175, 0.2088, 0.5891], ["O", 0.4502, 0.721, 0.945], ["O", 0.6471, 0.637, 0.9747], ["Ca", 0.2756, 0.9965, 0.4665], ["O", 0.6157, 0.1638, 0.5577], ["Ca", 0.089, 0.7644, 0.7988], ["Ca", 0.9218, 0.5963, 0.6906], ["O", 0.046, 0.5229, 0.4704], ["Ca", 0.6936, 0.2794, 0.9356], ["O", 0.1653, 0.8539, 0.5735], ["O", 0.9562, 0.8018, 0.4986], ["Ca", 0.149, 0.2504, 0.8155], ["Ca", 0.4741, 0.5437, 0.5779], ["Ca", 0.2648, 0.2984, 0.6094], ["Ca", 0.0544, 0.8678, 0.6767], ["Ca", 0.4987, 0.0593, 0.934], ["Si", 0.8427, 0.8451, 0.4774], ["Ca", 0.1331, 0.0326, 0.6006], ["O", 0.9181, 0.3065, 0.5556], ["O", 0.2272, 0.0225, 0.531], ["O", 0.0463, 0.1889, 0.5093], ["O", 0.876, 0.5263, 0.8219], ["O", 0.0235, 0.6055, 0.9111], ["O", 0.6659, 0.2158, 0.4591], ["Ca", 0.0478, 0.2049, 0.4504], ["Si", 0.9944, 0.0706, 0.8505], ["Ca", 0.9446, 0.7903, 0.8989], ["O", 0.8686, 0.8668, 0.9609], ["Ca", 0.2448, 0.4671, 0.4669], ["O", 0.5809, 0.3875, 0.7381], ["Ca", 0.8968, 0.2868, 0.7356], ["O", 0.4362, 0.2357, 0.5166], ["Si", 0.9214, 0.9605, 0.7401], ["O", 0.2865, 0.4111, 0.9002], ["O", 0.3713, 0.9185, 0.7461], ["O", 0.1888, 0.5777, 0.9649], ["Ca", 0.1724, 0.6864, 0.6087], ["O", 0.0933, 0.5688, 0.8065], ["O", 0.6948, 0.3811, 0.877], ["O", 0.7295, 0.6275, 0.7133], ["O", 0.5638, 0.8006, 0.8662], ["O", 0.7396, 0.751, 0.4803], ["O", 0.795, 0.5298, 0.563], ["O", 0.3649, 0.8602, 0.431], ["O", 0.2661, 0.8245, 0.5056], ["O", 0.2574, 0.8708, 0.8055], ["O", 0.9077, 0.3328, 0.4348], ["Si", 0.6509, 0.2752, 0.7514], ["O", 0.2515, 0.648, 0.4502], ["Ca", 0.0109, 0.9879, 0.513], ["O", 0.875, 0.1255, 0.8348], ["O", 0.1277, 0.5935, 0.5512], ["O", 0.6349, 0.0148, 0.8564], ["Ca", 0.4445, 0.3405, 0.7937], ["O", 0.5814, 0.4697, 0.8177], ["O", 0.4839, 0.0439, 0.4629], ["Ca", 0.6394, 0.491, 0.6843], ["O", 0.8724, 0.4952, 0.6331], ["O", 0.87, 0.8963, 0.7029], ["Ca", 0.9901, 0.464, 0.5293], ["Si", 0.2387, 0.5089, 0.547], ["O", 0.9375, 0.7444, 0.8347], ["O", 0.3878, 0.3915, 0.4291], ["O", 0.6516, 0.5249, 0.6216], ["Si", 0.5028, 0.2485, 0.5558], ["Ca", 0.5475, 0.6596, 0.8256], ["O", 0.786, 0.6547, 0.8774], ["O", 0.2393, 0.1058, 0.7122], ["O", 0.3598, 0.9658, 0.9615], ["O", 0.8587, 0.2199, 0.9084], ["O", 0.3883, 0.8937, 0.5644], ["Ca", 0.254, 0.2589, 0.9406], ["O", 0.4246, 0.9659, 0.8824]]}, "definitions": "The barrier for holes is the channel's valence edge less the insulator's, and that for electrons is the insulator's conduction edge less the channel's. By our own rule, the glass's valence edge passes over one filled level for every 20 anions, which in oxides usually puts it 0.2 to 0.7 eV under the highest, and with nitrogen can put it further. Its conduction edge passes over up to as many empty levels that are spread over fewer than ten atoms.", "run_times": ["r²SCAN and HSE06 on the channel's crystal in our DFT code (8 atoms): 28 s on 16 vCPUs (AMD EPYC).", "melt, quench and vibrations of the glass with PET-MAD, 6 runs (115 atoms): 1,193 to 2,113 s each on 4 vCPUs (Intel Xeon).", "r²SCAN relaxation of the glass in our DFT code, 6 runs (115 atoms): 186 to 749 s each on 16 vCPUs (AMD EPYC).", "levels of the glass in our DFT code, once with HSE06 and twice with dielectric-dependent PBE0, 6 runs (115 atoms): 310 to 515 s each on 16 vCPUs (AMD EPYC).", "melt and quench of the insulator on the channel with PET-MAD, 10 runs (254 atoms): 796 to 2,909 s each on 16 vCPUs (AMD EPYC, Intel Xeon).", "r²SCAN relaxation of the stack in our DFT code, 10 runs (254 atoms): 269 to 542 s each on 16 vCPUs (AMD EPYC, Intel Xeon)."]}